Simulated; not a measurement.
{"property": "hyperfine couplings of a paramagnetic defect, as ESR and ENDOR would see them", "host": "silicon", "formula": "Si", "defect": "Zn on a site of Si next to a vacancy of Si", "symbol": "Zn_Si–v_Si", "charge": -2, "spin_S": "1", "method": "Every coupling is calculated by DFT, and not measured, in the plane-wave PAW program VASP 6.6.1 (a patched build), with the tensors as in Szász, Hornos, Marsman and Gali (Phys. Rev. B 88, 075202). Each is under its method's name: the screened hybrid HSE06; DD-PBE0, an unscreened hybrid with a share of 1/ε∞ = 0.089 of exact exchange (with ε∞ from HSE06 in our DFT code); the meta-GGA r²SCAN; or the GGA PBEsol. With less exact exchange a trapped carrier tends to spread further. The cell has 216 sites, on r²SCAN's lattice from our DFT code, with the Γ point alone, a cutoff of 400 eV and the PAW files Si_GW and Zn_GW. The starting structure and the spin came from an earlier search over sites, shapes and spins, in r²SCAN and HSE06 in our DFT code. HSE06 relaxed it at that spin, aiming at forces under 0.05 eV/Å. Each method was then made self-consistent at that one structure and spin, from HSE06's orbitals. To show the one k-point's error, which is probably smaller in the hybrids, PBEsol was also run on a 2×2×2 Monkhorst–Pack mesh. It leaves out the frozen core's polarisation at Si and Zn. The calculation is scalar-relativistic, with no spin–orbit coupling, and so has no g shift and no orbital term. It has no vibrations either. Nuclear spins, moments and abundances are from EasySpin's table, after Stone (IAEA INDC(NDS)-0658 and 0650). For Zn the quadrupole moment is from Stone's later table (INDC(NDS)-0833).", "lab_check": "For nuclei other than transition-metal guests' own, the method passed its check against 73 measured couplings of 45 centres: HSE06's median error in a coupling's size was 7%, with 65 within 30%. DD-PBE0's was 7%, r²SCAN's 10% and PBEsol's 19%. HSE06's median error in 16 measured quadrupole couplings' sizes was 8%, and 58 of 71 centres had the point group of their source's model. Signs weren't checked, and many of the measured values were read from abstracts or from others' tables. Another 8 measured centres have no finished calculation.", "known_error": "In tests in HSE06 on a few centres, the largest coupling of the atom with the most spin changed by up to 7% in a cell twice as large (5 centres, in SiC, AlN, Si₃N₄ and HfO₂), by up to 3% with a higher cutoff and finer grids (9 centres), and by under 1% when relaxed further (10). In the first two of those tests, weaker couplings changed by up to 11% and 6%. All of those were at the Γ point. For five more centres in smaller cells of InGaZnO₄, In₂O₃ and ZnO, three of them at a mean-value point, the higher cutoff and finer grids changed none by over 4%. In narrower gaps the spin reaches further, and the errors are larger: for Se⁺ in Si, in PBEsol, 512 sites on a mesh changed the nearest Si's coupling by about 20%, and a weaker one by over a factor of two. Each PAW file was tested on a few small radicals or free ions, against all-electron X2C in PySCF in the same functional, with the coupling's operator by our own code. Each isotope below has VASP's error in a for the worst test with s-like spin, and for the worst with pure p or d spin, whose a comes from polarisation alone, where there was such a test. Those errors are percentages of the all-electron HSE06 value, and a positive one lies on the side away from zero. With p or d spin, much of r²SCAN's and PBEsol's difference from HSE06 in a is this error in the core's treatment, so b and the atoms' spins compare the functionals more fairly. The field gradients weren't tested in that way. Quadrupole couplings of B, Zn, Ga, Ge and In may be somewhat off. Searching 61 defects again, with three times the random moves, found a lower state at 7 of their 183 stable charges (4%).", "definitions": "Couplings are for H = S·A·I, with the state's whole spin S, and include the sign of the isotope's magnetic moment. The isotropic part a is the contact term. The axial part b is half of the dipolar principal value of largest size, so an axial tensor has a + 2b along its axis and a − b across it. At g = 2, 28.0 MHz splits a line by 1 mT. Vzz is the electric field gradient's principal value of largest size, and η is |Vxx − Vyy|/|Vzz|. In the methods other than HSE06, b and Vzz are from the principal values whose axes lie nearest to HSE06's. An atom's spin is the net spin, in electrons, of all the space that is nearer to it than to any other atom, so a vacancy's is shared among its neighbours. The parts by angular momentum are those within its PAW sphere, which misses much of a diffuse orbital and can take in some of a neighbour's. Places are in Å from the defect's middle. They and the axes are in the Cartesian frame of the primitive cell below. A small v is a vacancy.", "notes": ["Another state, with S = 0, was relaxed too, and in HSE06 lies 0.16 eV above this one."], "structure_in_HSE06": {"in_words": "One Zn lies on a 4-fold site of Si, with 3 Si at 2.38 Å. A 4-fold site of Si is empty, 2.27 Å from the Zn.", "atoms_as_element_x_y_z_spin": ["Zn -0.65 0.66 0.66 0.01", "Si 1.88 0.60 -1.88 0.37", "Si -0.62 -1.88 -1.89 0.37", "Si 1.89 -1.88 0.62 0.37", "Si 0.72 2.03 2.03 0.03", "Si -2.03 2.03 -0.72 0.03", "Si -2.03 -0.72 2.03 0.03"]}, "spin_on_all_atoms_by_element": {"HSE06": {"Si": 1.99, "Zn": 0.01}, "DD-PBE0": {"Si": 1.98, "Zn": 0.02}, "r²SCAN": {"Si": 1.99, "Zn": 0.01}, "PBEsol": {"Si": 1.97, "Zn": 0.03}, "PBEsol on the mesh": {"Si": 1.98, "Zn": 0.03}}, "isotopes": {"⁶⁷Zn": {"I": "5/2", "γ/2π_MHz/T": 2.669, "Q_barn": 0.122, "natural_abundance_percent": 4.1, "tests_on_radicals": {"with s-like spin": {"all_electron_a_in_HSE06_MHz": 577, "VASP's_error_percent": {"HSE06": -2, "r²SCAN": -1, "PBEsol": 0}}, "VASP's_error_in_b_in_HSE06_percent": 3}}, "²⁹Si": {"I": "1/2", "γ/2π_MHz/T": -8.465, "natural_abundance_percent": 4.6832, "tests_on_radicals": {"with s-like spin": {"all_electron_a_in_HSE06_MHz": -416, "VASP's_error_percent": {"HSE06": 1, "r²SCAN": -5, "PBEsol": 2}}, "with pure p spin": {"all_electron_a_in_HSE06_MHz": -145, "VASP's_error_percent": {"HSE06": 3, "r²SCAN": -15, "PBEsol": 8}}, "VASP's_error_in_b_in_HSE06_percent": -1}}}, "about_the_shells": "No symmetry was imposed on the runs. The approximate point group has those of the crystal's operations that keep the nearby atoms within 0.07 Å (0.2 Å in a flexible network, if its bonds match), and the main spins and their couplings within 15%, in HSE06 or on a mesh if one was run. Spins and tensors are averaged over it, since the supercell and its k-point often have less symmetry than the defect. Where they split like nuclei by more than that, the group found is too low. A shell is the nuclei of one element that lie about as far from the defect's middle and whose principal values match within about 5% of the largest, by symmetry or by chance. Its values are their mean, and its place, neighbours and axis are those of one of them. Only the defect's own atoms, those with the most spin and the most strongly coupled are given, and none that lies nearly as close to the defect's image in the next cell. The values are for one frozen structure, whose spin can be gathered on fewer atoms than ESR finds. A real centre that hops or tunnels between like distortions shows their average, and one on another of the host's sites may differ.", "approximate_point_group": "C3v", "shells": [{"nucleus": "⁶⁷Zn", "count": 1, "role": "the defect's own", "place_Å": "-0.65 0.66 0.66", "from_the_nearest_atom_with_the_most_spin_Å": 3.58, "neighbours": "3 Si at 2.38 Å", "spin_on_each_atom": {"HSE06": 0.008, "DD-PBE0": 0.018, "r²SCAN": 0.013, "PBEsol": 0.029, "PBEsol on the mesh": 0.025}, "spin_in_its_sphere_in_HSE06": {"s": -0.003, "p": 0.002, "d": 0.009}, "isotropic_a_MHz": {"HSE06": -6.48, "DD-PBE0": -5.87, "r²SCAN": -6.89, "PBEsol": -3.52, "PBEsol on the mesh": -3.6}, "axial_b_MHz": {"HSE06": -0.52, "DD-PBE0": -0.65, "r²SCAN": -0.62, "PBEsol": -0.85, "PBEsol on the mesh": -0.59}, "principal_values_in_HSE06_MHz": [-7.53, -5.96, -5.96], "axis_of_b_in_HSE06": "0.58 -0.58 -0.58", "quadrupole_coupling_eQVzz/h_MHz": {"HSE06": 43.0, "DD-PBE0": 42.1, "r²SCAN": 43.0, "PBEsol": 40.4, "PBEsol on the mesh": 40.2}, "η_in_HSE06": 0.0}, {"nucleus": "²⁹Si", "count": 3, "role": "the one with the most spin in HSE06", "place_Å": "-0.62 -1.88 -1.89", "neighbours": "3 Si at 2.37 Å", "spin_on_each_atom": {"HSE06": 0.365, "DD-PBE0": 0.329, "r²SCAN": 0.349, "PBEsol": 0.256, "PBEsol on the mesh": 0.296}, "spin_in_its_sphere_in_HSE06": {"s": 0.053, "p": 0.112}, "isotropic_a_MHz": {"HSE06": -238, "DD-PBE0": -215, "r²SCAN": -241, "PBEsol": -187, "PBEsol on the mesh": -197}, "axial_b_MHz": {"HSE06": -17.8, "DD-PBE0": -15.8, "r²SCAN": -16.9, "PBEsol": -11.7, "PBEsol on the mesh": -13.6}, "principal_values_in_HSE06_MHz": [-274, -221, -220], "axis_of_b_in_HSE06": "0.59 0.57 0.57"}, {"nucleus": "²⁹Si", "count": 6, "caution": "Some of these results are doubtful; see the notes after them.", "place_Å": "-3.41 -4.72 -2.00", "from_the_nearest_atom_with_the_most_spin_Å": 3.98, "neighbours": "4 Si at 2.36 to 2.37 Å", "spin_on_each_atom": {"HSE06": 0.029, "DD-PBE0": 0.029, "r²SCAN": 0.029, "PBEsol": 0.025, "PBEsol on the mesh": 0.03}, "spin_in_its_sphere_in_HSE06": {"s": 0.003, "p": 0.011, "d": 0.001}, "isotropic_a_MHz": {"HSE06": -11.8, "DD-PBE0": -10.6, "r²SCAN": -12.6, "PBEsol": -7.86, "PBEsol on the mesh": -13.0}, "axial_b_MHz": {"HSE06": -1.9, "DD-PBE0": -1.82, "r²SCAN": -1.86, "PBEsol": -1.5, "PBEsol on the mesh": -1.68}, "principal_values_in_HSE06_MHz": [-15.6, -10.1, -9.77], "axis_of_b_in_HSE06": "0.58 0.58 0.58", "notes_on_the_results": {"caution": ["Between the one k-point and the mesh, PBEsol differs by over a third in this shell's largest hyperfine coupling, so every method is rough there."]}}, {"nucleus": "²⁹Si", "count": 3, "place_Å": "-2.03 -0.72 2.03", "from_the_nearest_atom_with_the_most_spin_Å": 4.33, "neighbours": "3 Si at 2.33 to 2.36 Å and 1 Zn at 2.38 Å", "spin_on_each_atom": {"HSE06": 0.027, "DD-PBE0": 0.033, "r²SCAN": 0.032, "PBEsol": 0.038, "PBEsol on the mesh": 0.033}, "spin_in_its_sphere_in_HSE06": {"s": 0.003, "p": 0.012}, "isotropic_a_MHz": {"HSE06": -10.9, "DD-PBE0": -11.2, "r²SCAN": -12.3, "PBEsol": -10.7, "PBEsol on the mesh": -13.3}, "axial_b_MHz": {"HSE06": -1.96, "DD-PBE0": -2.29, "r²SCAN": -2.2, "PBEsol": -2.5, "PBEsol on the mesh": -2.13}, "principal_values_in_HSE06_MHz": [-14.9, -9.0, -8.98], "axis_of_b_in_HSE06": "0.59 0.55 -0.59"}, {"nucleus": "²⁹Si", "count": 3, "place_Å": "-0.70 -4.71 -4.71", "from_the_nearest_atom_with_the_most_spin_Å": 3.99, "neighbours": "4 Si at 2.36 to 2.37 Å", "spin_on_each_atom": {"HSE06": 0.024, "DD-PBE0": 0.024, "r²SCAN": 0.024, "PBEsol": 0.023, "PBEsol on the mesh": 0.025}, "spin_in_its_sphere_in_HSE06": {"s": 0.002, "p": 0.009, "d": 0.001}, "isotropic_a_MHz": {"HSE06": -10.5, "DD-PBE0": -10.2, "r²SCAN": -11.6, "PBEsol": -9.03, "PBEsol on the mesh": -11.4}, "axial_b_MHz": {"HSE06": -1.54, "DD-PBE0": -1.5, "r²SCAN": -1.53, "PBEsol": -1.27, "PBEsol on the mesh": -1.41}, "principal_values_in_HSE06_MHz": [-13.6, -9.15, -8.87], "axis_of_b_in_HSE06": "0.62 0.56 0.56"}, {"nucleus": "²⁹Si", "count": 6, "caution": "Some of these results are doubtful; see the notes after them.", "place_Å": "-2.04 -0.66 -3.34", "from_the_nearest_atom_with_the_most_spin_Å": 2.37, "neighbours": "4 Si at 2.35 to 2.37 Å", "spin_on_each_atom": {"HSE06": 0.042, "DD-PBE0": 0.041, "r²SCAN": 0.039, "PBEsol": 0.039, "PBEsol on the mesh": 0.041}, "spin_in_its_sphere_in_HSE06": {"s": 0.002, "p": 0.01, "d": 0.003}, "isotropic_a_MHz": {"HSE06": -8.16, "DD-PBE0": -7.13, "r²SCAN": -8.32, "PBEsol": -4.74, "PBEsol on the mesh": -9.83}, "axial_b_MHz": {"HSE06": -2.1, "DD-PBE0": -2.04, "r²SCAN": -1.98, "PBEsol": -1.9, "PBEsol on the mesh": -1.77}, "principal_values_in_HSE06_MHz": [-12.4, -6.44, -5.69], "axis_of_b_in_HSE06": "0.63 -0.50 0.59", "notes_on_the_results": {"caution": ["Between the one k-point and the mesh, PBEsol differs by over a third in this shell's largest hyperfine coupling, so every method is rough there."]}}], "zero_field_splitting": {"about": "It's for H = D(Sz² − S(S+1)/3) + E(Sx² − Sy²), and has only the electrons' magnetic dipole interaction, in one spin-polarised determinant. That leaves out spin–orbit coupling, which matters beside heavier atoms, or where two spins share one atom or a diatomic. It isn't corrected for spin contamination, which can change it by tens of per cent. A D or an E under about 150 MHz can be wholly the supercell's, and where E is near D/3, D's sign means little. Unless symmetry makes it zero, a small E beside a large D is rough, and is given only as a bound. It missed its check against 8 measured centres in diamond, SiC and h-BN: HSE06's median error in D's size was 42%, with 6 too large, and PBEsol's was 23%.", "D_MHz": {"HSE06": 664, "DD-PBE0": 561, "r²SCAN": 520, "PBEsol": 366}, "size_of_E_MHz": {"HSE06": 0, "DD-PBE0": 0, "r²SCAN": 0, "PBEsol": 0}, "axis_in_HSE06": "0.58 -0.58 -0.58"}, "agreement_between_methods": {"about": "Each is against HSE06. The overlap is 1 − Σ|s − s′|/Σ(|s| + |s′|) over all atoms, and is 1 where their spins are the same. The counts and the mean are over the shells above that have a principal value of 5 MHz or more in HSE06, and the mean is of the changes' sizes, in the principal value whose axis lies nearest to that of HSE06's largest.", "DD-PBE0": {"overlap_of_the_atoms'_spins": 0.94, "shells_with_the_same_sign_of_a": "6 of 6", "same_strongest_shell": true, "mean_change_in_the_largest_principal_value_percent": 7}, "r²SCAN": {"overlap_of_the_atoms'_spins": 0.96, "shells_with_the_same_sign_of_a": "6 of 6", "same_strongest_shell": true, "mean_change_in_the_largest_principal_value_percent": 6}, "PBEsol": {"overlap_of_the_atoms'_spins": 0.82, "shells_with_the_same_sign_of_a": "6 of 6", "same_strongest_shell": true, "mean_change_in_the_largest_principal_value_percent": 23}}, "host_crystal": {"space_group": "Fd-3m", "primitive_cell_Å": ["0.0000 2.7221 -2.7221", "-2.7221 -2.7221 0.0000", "0.0000 2.7221 2.7221"], "supercell_matrix": [[-3, -6, -3], [-3, 0, 3], [-3, 0, -3]], "nearest_image_Å": 16.3}, "run_times": ["a rough start in PBEsol or PBEsol+U, an HSE06 relaxation, and the couplings in HSE06 and then in the three other methods, and in PBEsol on a mesh, in VASP (215 atoms): 5,795 s on 32 vCPUs (AMD EPYC).", "a rough start in PBEsol or PBEsol+U and an HSE06 relaxation of the other state, in VASP (215 atoms): 2,026 s on 32 vCPUs (Intel Xeon)."]}